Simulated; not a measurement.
{"formula": "La(CN2)F", "space_group": "P2_1/m", "property": "large polarons", "method": {"name": "r²SCAN, by Fröhlich's model and Feynman's solution of it, from the band masses, the Born charges and the vibrations at Γ", "program": "dft", "known_error": "In our tests on six simple semiconductors and halides, the electrons' coupling lay within 20% of the value that follows from measurements in five (listed by Devreese, arXiv:cond-mat/0004497) and was half of it in CuCl (whose measured phonon we took from memory), and holes, edges of d or f bands and compounds of Pb, Bi or Po weren't tested."}, "notes": ["Masses are in electron masses, at the polar phonons' energy from each band edge, and α is the Fröhlich coupling. The model leaves out short-range forces, which can trap a carrier whatever its α.", "Here k is in the reciprocal vectors of the cell that is given.", "The remaining notes are on the crystal's structure and ground state.", "The gap in r²SCAN is typically 20 to 30% too narrow, by our tests."], "values": {"electron_frohlich_coupling": 3.61, "electron_polaron_binding_meV": 190, "electron_polaron_mass_m_e": 3.2, "hole_frohlich_coupling": 3.39, "hole_polaron_binding_meV": 175, "hole_polaron_mass_m_e": 2.4, "mean_longitudinal_polar_phonon_meV": 50}, "structure": {"cell": {"a": 5.4, "b": 3.984, "c": 6.476, "beta": 104.59}, "sites": [["La", "2e", 0.1846, 0.25, 0.2976], ["C", "2e", 0.3377, 0.25, 0.8173], ["N", "2e", 0.1526, 0.25, 0.8951], ["N", "2e", 0.5126, 0.25, 0.7278], ["F", "2e", 0.84, 0.25, 0.4739]], "relaxed_in": "r²SCAN", "starting_structure": "a calculated one from the Alexandria database"}, "ground_state": {"method": "r²SCAN", "program": "dft", "energy_above_hull_meV_per_atom": 0, "magnetic_order": "none"}, "notes_on_the_results": {"notes": ["ε∞ is 4.02 and ε₀ is 13.3, and 1/ε∞ − 1/ε₀, as a mean over directions, is 0.178. The longitudinal polar modes that screen most lie between 39 and 84 meV.", "Electrons, at the zone-boundary point k = (0.5, 0, 0): the conductivity mass is 1.4, and α uses ⟨√m⟩² = 1.4. Summed over the polar modes, α is 3.61, and with a mean phonon of 50 meV the length √(ħ/2mω) is 7.3 Å. The polaron is bound by 190 meV, and its mass is 3.2.", "Holes, at the zone-boundary point k = (0.5, 0, −0.5): the conductivity mass is 1.0, and α uses ⟨√m⟩² = 1.2. Summed over the polar modes, α is 3.39, and with a mean phonon of 49 meV the length √(ħ/2mω) is 8.1 Å. The polaron is bound by 175 meV, and its mass is 2.4. With the band's anisotropy, the coupling is taken to add to the polaron's mass as α = 3.79 would in a round band. By direction and band, the masses run from about 0.57 to 3.1 or more, so one mass stands for them only roughly."]}, "run_times": {"this_property": ["r²SCAN DFPT Γ-point phonons, permittivity and Born charges with their ground state (10 atoms, 72 k-points, further k-points of its own for the field's response): 17 s on 16 vCPUs (Intel Xeon).", "r²SCAN single point with band energies, 3 runs (10 atoms, 72 k-points): from 8 s (bands at 1 k-point) to 15 s (bands at 105 k-points) on 4 vCPUs (Intel Xeon), summing to 38 s.", "Together these used 7.1 vCPU-minutes."]}}